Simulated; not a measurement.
{"formula": "C2H3BF4LiN", "space_group": "P2_1/c", "property": "effective masses", "method": {"name": "r²SCAN+rVV10 without spin–orbit coupling or phonons, as the bare bands' conductivity masses, averaged over each edge's carriers at 300 K", "program": "The DFT code and BoltzTraP2 26.3.1"}, "notes": ["The layers lie in the bc plane.", "A carrier's mass is the harmonic mean over directions.", "The distance to the next band is the least at one k-point, among the states within 0.1 eV of the edge.", "Coordinates of k are in the reciprocal axes of the conventional cell.", "The remaining notes are on the crystal's structure and ground state.", "The gap in r²SCAN+rVV10 is typically 20 to 30% too narrow, by our tests."], "caution": "Some of these results are doubtful; see the notes after them.", "structure": {"cell": {"a": 7.588, "b": 8.522, "c": 8.064, "beta": 97.06}, "sites": [["Li", "4e", 0.0885, 0.1116, 0.2662], ["B", "4e", 0.2011, 0.0812, 0.6426], ["C", "4e", 0.2857, 0.6139, 0.5453], ["C", "4e", 0.3851, 0.7255, 0.4606], ["N", "4e", 0.2071, 0.5246, 0.6143], ["H", "4e", 0.2946, 0.7011, 0.8788], ["H", "4e", 0.4738, 0.6631, 0.3867], ["H", "4e", 0.4648, 0.7012, 0.0518], ["F", "4e", 0.067, 0.1885, 0.6739], ["F", "4e", 0.1385, 0.5712, 0.1724], ["F", "4e", 0.2283, 0.0928, 0.4735], ["F", "4e", 0.3562, 0.1111, 0.7444]], "relaxed_in": "r²SCAN+rVV10", "starting_structure": "a measured one from the Crystallography Open Database"}, "values": {"electron_mass_mₑ": 8.1, "electron_masses_by_direction_mₑ": {"at 15° from [10−1]": 4.0, "along b": 11, "at 11° from [101]": 38}, "electron_mass_within_layers_mₑ": 10, "electron_density_of_states_mass_mₑ": 10, "effective_density_of_conduction_states_at_300_K_per_cm3": 8.3e+20, "conduction_bottom_at": "zone-boundary point k = (0.5, 0, 0)", "distance_to_the_next_conduction_band_eV": 0.0, "hole_mass_mₑ": 17, "hole_masses_by_direction_mₑ": {"along b": 13, "at 7° from a": 16, "at 7° from the normal to the ab plane": 29}, "hole_mass_within_layers_mₑ": 18, "hole_density_of_states_mass_mₑ": 18, "effective_density_of_valence_states_at_300_K_per_cm3": 1.9e+21, "valence_top_at": "near k = (0.23, 0, 0.19)", "distance_to_the_next_valence_band_eV": 0.0}, "ground_state": {"method": "r²SCAN+rVV10", "program": "dft", "energy_above_hull_meV_per_atom": 178, "magnetic_order": "none"}, "notes_on_the_results": {"notes": ["A check of the slopes at some points suggests that the interpolation makes the electrons about 8% too heavy.", "The remaining notes are on the crystal's structure and ground state.", "Its volume ends 9% smaller than in the measured structure from which it began. The calculation leaves out thermal and zero-point expansion."], "on_the_method": {"known_error": "We have no test on bands as narrow as its electrons' and holes', whose masses depend strongly on the functional, and whose real carriers often hop as small polarons."}}, "run_times": {"this_property": ["r²SCAN+rVV10 single point with band energies, 6 runs (48 atoms, 3×3×3 k-mesh): from 12 s (bands at 2 k-points) to 54 s (bands at 320 k-points) on 16 vCPUs (AMD EPYC), summing to 3.5 min.", "BoltzTraP2, band interpolation and Boltzmann transport (48 atoms, 14 bands, 519 irreducible k-points): 5 s on 4 vCPUs (AMD EPYC).", "Together these used 57 vCPU-minutes."]}}